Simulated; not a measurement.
{"formula": "CsIn3", "space_group": "I-4m2", "property": "elastic stiffness", "method": {"name": "r²SCAN, from the stresses under strains of about 1% with the atoms relaxed, at 0 K", "program": "dft", "known_error": "In our tests of r²SCAN on semiconductors and insulators without moments, the bulk modulus was typically 6% from the measured one (167 crystals), and the shear modulus 4%, mostly too high (57)."}, "notes": ["The constants are the independent ones, in Voigt's notation, with x along a and y in the plane of a and b.", "The first three moduli are a polycrystal's, as Hill's means of Reuss's and Voigt's bounds, and they give the sound speeds and the Debye temperature. The hydrostatic bulk modulus is a single crystal's, in the limit of zero pressure. The minimum conductivity is Cahill's estimate of what vibrations alone would carry in the same solid fully disordered, at high temperature, and isn't the crystal's.", "An elastically stable crystal can still have unstable vibrations."], "caution": "The crystal's structure or ground state is in some doubt; see the notes after the results.", "values": {"bulk_modulus_GPa": 25.4, "shear_modulus_GPa": 15.9, "young_modulus_GPa": 39.5, "poisson_ratio": 0.24, "elastically_stable": true, "elastic_constants_GPa": {"C11": 55.2, "C12": 6.8, "C13": 12.0, "C33": 56.9, "C44": 16.0, "C66": 8.0}, "density_g_per_cm3": 5.53, "hydrostatic_bulk_modulus_GPa": 25.4, "bulk_modulus_bounds_GPa": [25.4, 25.4], "shear_modulus_bounds_GPa": [14.8, 17.1], "universal_anisotropy_index": 0.79, "bulk_over_shear_modulus": 1.59, "young_moduli_along_x_y_z_GPa": [52.3, 52.3, 52.3], "linear_compressibilities_along_x_y_z_per_TPa": [13.9, 13.9, 11.7], "longitudinal_sound_speed_km_per_s": 2.9, "transverse_sound_speed_km_per_s": 1.7, "mean_sound_speed_km_per_s": 1.88, "debye_temperature_K": 170, "minimum_lattice_thermal_conductivity_W_per_m_K": 0.32}, "structure": {"cell": {"a": 7.128, "c": 16.921}, "sites": [["Cs", "2a", 0, 0, 0], ["Cs", "4f", 0, 0.5, 0.1271], ["In", "2b", 0, 0, 0.5], ["In", "8i", 0.2068, 0, 0.221], ["In", "8i", 0.3035, 0, 0.3911]], "relaxed_in": "r²SCAN", "starting_structure": "a measured one from the Crystallography Open Database"}, "ground_state": {"method": "r²SCAN", "program": "dft", "energy_above_hull_meV_per_atom": 0, "magnetic_order": "none"}, "notes_on_the_results": {"notes": ["The remaining notes are on the crystal's structure and ground state.", "In r²SCAN, a gap as narrow as this crystal's is often half the real one, or less."]}, "run_times": {"this_property": ["r²SCAN relaxation in a fixed cell for the elastic constants, 5 runs (12 atoms, 10×10×10 k-mesh): from 91 s (3 steps) to 8.6 min (5 steps) on 16 vCPUs (AMD EPYC), summing to 27 min.", "r²SCAN single point for the elastic constants (12 atoms, 10×10×10 k-mesh): 33 s on 16 vCPUs (AMD EPYC).", "Together these used 7.3 vCPU-hours."]}}